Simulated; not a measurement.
{"formula": "RhSb", "space_group": "P6_3/mmc", "property": "orbital make-up of the electronic states", "method": {"name": "r²SCAN, with Löwdin's projections of the states", "program": "our DFT code", "known_error": "In our tests on 61 crystals, our DFT code and VASP agreed within 0.05 eV on a centre and 1 point on a share nine times in ten, but another choice of orbitals often changes a share by 10 to 60% of itself, and typically moves a centre by 0.1 eV, or by 0.3 for an early metal's d and 0.7 for a metal's p."}, "notes": ["Our DFT code projects the states on free atoms' orbitals, made orthogonal by Löwdin's method, and our own script averages over energy, so counts and shares are approximate.", "A shell's centre is the mean energy of the middle 80% of its filled states, over all its element's atoms, and its marks are the means around their 10% and 90% points. Its count includes its share of the bonds, so a formally empty shell has one too.", "Energies are from the Fermi level, and states are counted down to −12 eV, or −17 for Sb 5s and Sb 5p. A shell may have gaps between its marks, so its centre is a mean and needn't be a level. Weight in a distant band can pull a mark far out, and the centre too.", "Densities of states are of both spins, and are converged to about 5%, except beside narrow peaks and in dips. Those at the Fermi level are averaged over about 0.1 eV, so beside a steep edge they take in its tail.", "The rest of the states lies in shells that aren't named, such as most elements' outer s, or in no orbital, as between the atoms. Most metals' empty p shells aren't projected on, so their neighbours' counts and shares take in part of that weight.", "These states are calculated without spin–orbit coupling, which would split Sb 5p."], "structure": {"cell": {"a": 3.982, "c": 5.583}, "sites": [["Rh", "2a", 0, 0, 0], ["Sb", "2c", "1/3", "2/3", 0.25]], "relaxed_in": "r²SCAN", "starting_structure": "a calculated one from the Open Quantum Materials Database"}, "values": {"filled_shells": {"Rh 4d": {"electrons_per_atom": 8.5, "centre_eV": -2.86, "lower_mark_eV": -5.1, "upper_mark_eV": -1.2}, "Sb 5s": {"electrons_per_atom": 1.6, "centre_eV": -10.17, "lower_mark_eV": -11.5, "upper_mark_eV": -5.8}, "Sb 5p": {"electrons_per_atom": 3.2, "centre_eV": -4.07, "lower_mark_eV": -6.2, "upper_mark_eV": -1.1}}, "states_at_the_fermi_level_per_eV_per_atom": 0.43, "mean_states_per_eV_per_atom_in_ranges_from_the_fermi_level": {"−1.5 to 0 eV": 0.65, "−0.3 to 0 eV": 0.44, "0 to 0.3 eV": 0.47, "0 to 1.5 eV": 0.46}, "shares_at_the_fermi_level_percent": {"Rh 4d": 52, "Sb 5p": 38, "Sb 5s": 5, "the rest": 5}, "states_at_the_fermi_level_per_eV_per_atom_of_its_element": {"Rh 4d": 0.45, "Sb 5s": 0.045, "Sb 5p": 0.33}}, "ground_state": {"method": "r²SCAN", "program": "our DFT code", "energy_above_hull_meV_per_atom": 8, "magnetic_order": "none"}, "notes_on_the_results": {"notes": ["Within 1.5 eV of the Fermi level the density of states, per eV and atom and averaged over about 0.1 eV, is highest (1.67) at the lower end of that range. Within 1.5 eV of the Fermi level it is lowest (0.42) at +1.10 eV.", "The remaining notes are on the crystal's structure and ground state.", "The crystal lies 8 meV per atom above another structure of this formula, a measured one (COD 9009911) in space group Pnma."]}, "run_times": {"this_property": ["Our DFT code, r²SCAN single point with density of states (4 atoms, 700 k-points, 4,332-point k-mesh for the density of states): 20 s on 4 vCPUs (AMD EPYC)."]}}